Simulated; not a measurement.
{"formula": "SrIr2In9", "space_group": "P6/mmm", "property": "electric field gradients and quadrupole couplings", "method": {"name": "r²SCAN", "program": "dft", "known_error": "In our tests on 74 crystals, 83 quadrupole couplings of various elements lay typically 10% from the measured ones, and within 25% four times in five, though small ones can be far off."}, "notes": ["Spin–orbit coupling is left out, which can move the gradients at and beside Ir and In. In our tests it moved some heavy elements' by next to nothing, and Bi's in Bi₂Se₃ by over half."], "caution": "Some of these results are doubtful; see the notes after them.", "structure": {"cell": {"a": 8.928, "c": 4.255}, "sites": [["Sr", "1a", 0, 0, 0], ["Ir", "2c", "1/3", "2/3", 0], ["In", "3f", 0.5, 0, 0], ["In", "6m", 0.2055, 0.411, 0.5]], "relaxed_in": "r²SCAN", "starting_structure": "a calculated one from the Alexandria database"}, "values": {"sites": null}, "ground_state": {"method": "r²SCAN", "program": "dft", "energy_above_hull_meV_per_atom": 8, "magnetic_order": "none"}, "notes_on_the_results": {"notes": ["The gradients are for atoms at rest. Vzz is the tensor's principal value of largest size, in 10²¹ V/m², and η its asymmetry. C_Q is the size of eQVzz/h, for ¹⁹¹Ir, which has spin 3/2 and Q = +816 mb (Stone, IAEA, INDC(NDS)-0833, 2021). A site's number counts its element's sites in the structure's order. None is given as a value, since a gradient at Ir didn't settle.", "The gradient at Ir didn't settle, since its Vzz of about +1.35 changes by 0.57 on a coarser mesh of k-points.", "Vzz at other sites: Sr −0.80, In1 −34.8, In2 +4.52.", "At another element's site that isn't called unsure, a coarser mesh of k-points may change the gradient by up to a quarter, or by 0.04 × 10²¹ V/m² where it is small."]}, "run_times": {"this_property": ["r²SCAN single point with electric field gradients (12 atoms, 735 k-points, 800 eV cutoff): 44 s on 16 vCPUs (Intel Xeon).", "r²SCAN single point with electric field gradients (12 atoms, 432 k-points, 800 eV cutoff): 2.5 min on 4 vCPUs (Intel Xeon).", "Together these used 22 vCPU-minutes."]}}